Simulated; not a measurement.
{"formula": "Ag3Sc(PO4)2", "space_group": "C2/m", "property": "lattice thermal conductivity", "of": {"temperature_K": 300}, "method": {"name": "harmonic phonons by finite displacements in r²SCAN", "program": "Our DFT code for the forces and phonopy 4.13 for the interpolation, with our own scripts for the force constants and sums", "known_error": "In our tests of r²SCAN, 11 of 136 crystals with a measured structure had an imaginary mode, and in 7 crystals whose lowest mode was at 20i to 73i cm⁻¹, VASP's lay within 9 cm⁻¹ of it."}, "notes": ["Wavevectors q are in the reciprocal axes of the conventional cell.", "The remaining notes are on the crystal's structure and ground state.", "r²SCAN puts Cu's and Ag's filled d levels too high, so such a compound's gap is typically 0.8 to 1.5 eV too narrow, and can close."], "values": {"conductivity_W_per_m_K": null}, "structure": {"cell": {"a": 8.801, "b": 5.48, "c": 7.385, "beta": 96.54}, "sites": [["Ag", "2a", 0, 0, 0], ["Ag", "4i", 0.3621, 0, 0.8425], ["Sc", "2c", 0, 0, 0.5], ["P", "4i", 0.3312, 0, 0.2879], ["O", "4i", 0.2209, 0, 0.4317], ["O", "4i", 0.2422, 0, 0.095], ["O", "8j", 0.0632, 0.2728, 0.6958]], "relaxed_in": "r²SCAN", "starting_structure": "a calculated one, made by putting other elements into a structure from the Materials Project or the Crystallography Open Database and relaxing it with the learned potential PET-OMat"}, "ground_state": {"method": "r²SCAN", "program": "our DFT code", "energy_above_hull_meV_per_atom": 17, "magnetic_order": "none"}, "notes_on_the_results": {"notes": ["No conductivity was calculated, since the Boltzmann equation needs every phonon to be real.", "There are imaginary modes at 6 of the 6 wavevectors that were calculated. The lowest calculated mode is 82i cm⁻¹ at the zone-boundary point q = (1, 0, 0). It has 96% of its kinetic energy on O. O moves furthest. So the crystal would distort at 0 K, unless zero-point motion prevents it. Heat can make such a structure stable, which harmonic phonons can't show."]}, "run_times": {"this_property": ["Our DFT code, r²SCAN single point (14 atoms, 144 k-points): 24 s on 4 vCPUs (AMD EPYC).", "Our DFT code, r²SCAN single point, 117 runs: from 10 s (14 atoms, 144 k-points) to 33 s (28 atoms, 72 k-points) on 16 vCPUs (AMD EPYC), summing to 38 min.", "Our DFT code, r²SCAN DFPT permittivity and Born charges with their ground state (14 atoms, 84 k-points, further k-points of its own for the field's response): 28 s on 16 vCPUs (AMD EPYC).", "phonopy, phonon spectrum and thermal properties from given force constants (14 atoms): 5 s on 4 vCPUs (AMD EPYC).", "phonopy, phonon density of states from given force constants (14 atoms): 3 s on 4 vCPUs (AMD EPYC).", "Together these used 10 vCPU-hours."]}}